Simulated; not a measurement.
{"formula": "Yb2CdSb2", "space_group": "Cmc2_1", "property": "optical response and colour of a metal", "method": {"name": "r²SCAN+rVV10", "program": "dft", "known_error": "In our tests on 21 metals, its reflectance near 633 nm missed the measured one by 4 percentage points in the median, but by 19 to 28 in copper, TiN and AuAl₂, and in an earlier test by 38 in VN."}, "notes": ["The spectrum is that of independent particles, without local fields or spin–orbit coupling. The free electrons' damping isn't calculated, but taken as 0.1 eV. The transitions between bands are smeared by 0.1 eV, and their lifetimes, which would smooth peaks and dips, are left out.", "A reflectance is a flat surface's at normal incidence, and the colour is that of its mirror reflection in daylight. They and ε are means over polarisations. The film is free-standing and has that mean ε, and the sunlight is AM1.5G. The sphere is far smaller than the wavelength, and a value for a range is a mean over photon energy. The dip is the lowest clear local minimum from 390 to 750 nm, and its place is only rough.", "Correlation, which makes the electrons of a narrow f band heavier, is left out, so the real plasma energies are probably lower. r²SCAN+rVV10 misplaces the f levels of Yb, so the transitions from or to them are unreliable.", "The remaining notes are on the crystal's structure and ground state.", "r²SCAN binds trivalent Yb too weakly, by about 0.6 eV for each Yb atom beyond its usual error, and divalent YbCl₂ by 0.4, in our tests against measurement."], "caution": "Some of these results are doubtful; see the notes after them.", "values": {"unscreened_plasma_energy_of_free_electrons_eV": null, "polarisation_of_plasmon_and_onset": "none, as they are those of the mean ε", "lowest_plasmon_eV": null, "interband_onset_eV": null, "reflectance_percent": {"450 nm": 48, "550 nm": 38, "633 nm": 34, "650 nm": 34}, "permittivity_at_633_nm": {"ε1": 13, "ε2": 5.5}, "dip_in_reflectance": {"wavelength_nm": 710, "reflectance_percent": 32}, "interband_ε2": {"0.5 eV": 13, "0.75 eV": 13, "1 eV": 11, "1.25 eV": 10, "1.5 eV": 7.6, "2 eV": 5.8, "3 eV": 20, "5 eV": 7.4}, "colour_CIELAB": {"L*": 68, "a*": 0, "b*": -10, "C*": 10}, "sunlight_absorbed_by_an_opaque_piece_percent": 61, "daylight_through_a_10_nm_film_percent": 39, "width_of_hyperbolic_range_eV": 0.0, "absorption_of_a_small_sphere_in_water_um2_per_um3": {"400 to 700 nm": 6.3, "700 to 1350 nm": 4.8}, "mean_interband_ε2_from_800_to_2500_nm": 11}, "structure": {"cell": {"a": 4.615, "b": 17.19, "c": 6.99}, "sites": [["Yb", "4a", 0, 0.019, 0], ["Yb", "4a", 0, 0.1954, 0.3054], ["Cd", "4a", 0, 0.3988, 0.179], ["Sb", "4a", 0, 0.1812, 0.8014], ["Sb", "4a", 0, 0.4313, 0.7736]], "relaxed_in": "r²SCAN+rVV10", "starting_structure": "a calculated one from the Materials Project"}, "ground_state": {"method": "r²SCAN+rVV10", "program": "dft", "energy_above_hull_meV_per_atom": 16, "magnetic_order": "none"}, "notes_on_the_results": {"notes": ["In this method it is a semimetal, whose few free carriers depend on how the Fermi level is smeared. Their plasma energy comes out about 1.1 eV (1.6 along a, 0.8 along b and 0.8 along c), which is too rough to count as a value, and the plasmon gets none either.", "Up to 8 eV, the mean ε₂ of the transitions between bands has a local peak of 21 at 2.9 eV. It is already over 1 at 0.3 eV, the lowest energy that is looked at, so no onset is given.", "At 633 nm, depending on the polarisation, it reflects 32% along a, 37% along b and 34% along c, a contrast of 5 points.", "Between 0.5 and 5 eV, a small sphere of it in water absorbs with its most prominent peak at 1.40 eV, where its cross-section for each volume is 5.6 μm² per μm³ and ε is 7.6 + 8.4i for the polarisation that absorbs most. By 5 eV that cross-section has risen further, to 73. The sphere's plasmon needs ε₁ near −3.5 and a small ε₂.", "From 3.47 eV to 4.04 eV, ε₁ is negative for one polarisation and positive for another, and that is the widest of several such stretches. But to count as hyperbolic it has to be larger in size than ε₂ in both, and no such range is 0.05 eV wide. Within that stretch it comes nearest at 3.78 eV, where ε is 2.3 + 17i along a, −2.2 + 16i along b and −1.2 + 15i along c.", "The remaining notes are on the crystal's structure and ground state.", "r²SCAN puts ytterbium's filled 4f states too high, which often closes a gap. In that functional the crystal's electrons nearly fill whole bands, so the real one may well be a semiconductor.", "Spin–orbit coupling takes the ground state's density of states at the Fermi level from 0.25 to 3.37 per eV per atom. So large a change may come from a sharp peak, and is then unreliable."]}, "run_times": {"this_property": ["r²SCAN+rVV10 single point with independent-particle optics (10 atoms, 240 k-points, 96 empty bands): 72 min on 4 vCPUs (AMD EPYC)."]}}